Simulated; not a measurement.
{"formula": "La2FeGeO6", "space_group": "P-1", "property": "orbital make-up of the electronic states", "method": {"name": "r²SCAN+U (U = 2.5 eV on Fe), with Löwdin's projections of the states", "program": "our DFT code", "known_error": "In our tests on eleven compounds of Cr to Ni, VASP's U, which acts on other orbitals than our DFT code's, gave the d states 1 to 9 points more of the valence edge, in one made the lowest empty state another band's, and moved the d states' centre up by up to 0.4 eV and the anion's p down by up to 0.6 in the five where those were compared, while another choice of orbitals often changes a share by 10 to 60% of itself."}, "notes": ["Our DFT code projects the states on free atoms' orbitals, made orthogonal by Löwdin's method, and our own script averages over energy, so counts and shares are approximate.", "A shell's centre is the mean energy of the middle 80% of its filled states, over all its element's atoms, and its marks are the means around their 10% and 90% points. Its count includes its share of the bonds, so a formally empty shell has one too.", "What a shell has below the lowest energy that is counted, as in the 2s bands of N, O and F, is left out, so its count can be short.", "Energies are from the valence-band top, and states are counted down to −12 eV, or −17 for Ge 4s. A shell may have gaps between its marks, so its centre is a mean and needn't be a level. Weight in a distant band can pull a mark far out, and the centre too.", "The U lowers the filled states of the shell that it acts on and raises the empty ones, so these figures depend on its size.", "The shares of the highest filled and the lowest empty state are means over any states that are degenerate with them. Those within 0.3 eV can differ, since a flatter band nearby can outweigh that state.", "The rest of the states lies in shells that aren't named, such as most elements' outer s, or in no orbital, as between the atoms. Most metals' empty p shells aren't projected on, so their neighbours' counts and shares take in part of that weight.", "The d shell of La is wide enough to take in part of the neighbours' states, so its weight in the filled states can be too high.", "The f shell of La is empty in the free atom, so its count is mixed in from other states, and its weight in the filled states depends much on the projection.", "r²SCAN puts the empty f levels of La too low, so their share of the lowest empty states can be too high.", "The remaining notes are on the crystal's structure and ground state.", "In our tests on oxides, the gap in r²SCAN with a U missed measured ones by 0.5 eV on average, and was about as often too wide as too narrow.", "r²SCAN+U can choose the wrong magnetic order, or give one to a crystal that really has none.", "With a U, an order of the d orbitals can distort a crystal far more than it really does."], "caution": "The crystal's structure or ground state is in some doubt; see the notes after the results.", "values": {"filled_shells": {"La 5d": {"electrons_per_atom": 1.1, "centre_eV": -4.27, "lower_mark_eV": -6.5, "upper_mark_eV": -2.6}, "La 4f": {"electrons_per_atom": 0.2, "centre_eV": -3.42, "lower_mark_eV": -5.7, "upper_mark_eV": -2.1}, "Fe 3d": {"electrons_per_atom": 6.2, "centre_eV": -3.48, "lower_mark_eV": -6.1, "upper_mark_eV": -0.4}, "Ge 4s": {"electrons_per_atom": 0.6, "centre_eV": -9.09, "lower_mark_eV": -10.6, "upper_mark_eV": -6.4}, "Ge 4p": {"electrons_per_atom": 0.9, "centre_eV": -6.21, "lower_mark_eV": -7.0, "upper_mark_eV": -3.9}, "O 2p": {"electrons_per_atom": 4.9, "centre_eV": -3.91, "lower_mark_eV": -6.7, "upper_mark_eV": -2.2}}, "shares_within_0.3_eV_of_the_valence_band_top_percent": {"Fe 3d": 84, "O 2p": 13, "La 5d": 2, "La 4f": 1, "the rest": 1}, "shares_within_0.3_eV_of_the_conduction_band_bottom_percent": {"Fe 3d": 46, "La 4f": 34, "La 5d": 10, "O 2p": 4, "Ge 4s": 2, "the rest": 3}, "shares_of_the_highest_filled_state_percent": {"Fe 3d": 79, "O 2p": 17, "La 4f": 1, "La 5d": 1, "Ge 4s": 1, "the rest": 1}, "shares_of_the_lowest_empty_state_percent": {"La 4f": 29, "Ge 4s": 17, "La 5d": 11, "O 2p": 7, "Fe 3d": 3, "the rest": 33}}, "structure": {"cell": {"a": 5.465, "b": 5.482, "c": 5.528, "alpha": 61.04, "beta": 61.32, "gamma": 62.14}, "sites": [["La", "2i", 0.2471, 0.254, 0.2508], ["Fe", "1a", 0, 0, 0], ["Ge", "1h", 0.5, 0.5, 0.5], ["O", "2i", 0.1965, 0.3205, 0.7311], ["O", "2i", 0.2572, 0.8053, 0.6619], ["O", "2i", 0.3405, 0.7145, 0.1913]], "relaxed_in": "r²SCAN+U (U = 2.5 eV on Fe)", "starting_structure": "a calculated one from the Alexandria database"}, "ground_state": {"method": "r²SCAN+U", "program": "our DFT code", "energy_above_hull_meV_per_atom": 8, "magnetic_order": "antiferromagnetic"}, "notes_on_the_results": {"notes": ["The remaining notes are on the crystal's structure and ground state.", "The crystal's relaxation began in space group R-3 with 10 atoms in the primitive cell, and didn't keep that symmetry.", "The lowest calculated mixture of competing phases rests on the fitted energy of Fe, with which that metal's compounds are usually off by 0.1 eV for each of its atoms, and seldom by over 0.3. Alloys and other metal-rich compounds of Fe are left out in r²SCAN+U, and one of them might lower the mixture.", "The electrons with a U may settle in several states, and this is the lowest that a search found in this cell."]}, "run_times": {"this_property": ["Our DFT code, r²SCAN+U single point with density of states (20 atoms, 100 k-points, 700-point k-mesh for the density of states, spin-polarised): 2.1 min on 16 vCPUs (AMD EPYC)."]}}